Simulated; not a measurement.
{"formula": "SrRuAl11", "space_group": "C2/m", "property": "plasma frequency and Fermi velocity", "method": {"name": "r²SCAN", "program": "The DFT code and BoltzTraP2 26.3.1", "known_error": "In our tests on 28 metals, its plasma frequencies missed the measured ones by 13% in the median and were mostly too high, most of all in the magnets Fe and FeSn, at 1.7 and 2.6 times the measured."}, "notes": ["BoltzTraP2 interpolated the bands from 5392 irreducible k-points. The sums over the Fermi surface are at 300 K, without spin–orbit coupling. The plasma frequency is Drude's, unscreened. All electrons are taken to have one mean free path λ, which isn't calculated. Correlations that make electrons heavier are left out."], "structure": {"cell": {"a": 5.243, "b": 12.771, "c": 7.153, "beta": 110.73}, "sites": [["Sr", "2a", 0, 0, 0], ["Ru", "2d", 0, 0.5, 0.5], ["Al", "2c", 0, 0, 0.5], ["Al", "4e", 0.25, 0.25, 0], ["Al", "8j", 0.1094, 0.3892, 0.2318], ["Al", "8j", 0.1887, 0.1738, 0.3618]], "relaxed_in": "r²SCAN", "starting_structure": "a calculated one from the Alexandria database"}, "values": {"plasma_frequency_eV": 4.99, "rms_fermi_velocity_1e5_m_per_s": 6.54, "resistivity_times_mean_free_path_1e-16_ohm_m2": 14.2, "lowest_plasma_frequency_eV": 3.87, "highest_plasma_frequency_eV": 5.87, "resistivity_times_mean_free_path_along_best_axis_1e-16_ohm_m2": 10.5, "resistivity_times_mean_free_path_along_worst_axis_1e-16_ohm_m2": 20.6}, "ground_state": {"method": "r²SCAN", "program": "dft", "energy_above_hull_meV_per_atom": 44, "magnetic_order": "none"}, "notes_on_the_results": {"notes": ["The plasma frequency is 5.87 eV at 15° from the normal to the ab plane, 5.02 at 15° from a and 3.87 along b, with a root mean square of 4.99. On their own k-mesh, these sums have 0.38 states per eV and atom at the Fermi level.", "The resistivity times λ is 10.5 × 10⁻¹⁶ Ω m² at 17° from the normal to the ab plane, 15.0 at 17° from a and 20.6 along b, with a harmonic mean of 14.2."]}, "run_times": {"this_property": ["r²SCAN single point with band energies, 12 runs (13 atoms, 240 k-points): from 10 s (bands at 114 k-points) to 32 s (bands at 1,797 k-points) on 16 vCPUs (AMD EPYC), summing to 3.8 min.", "BoltzTraP2, band interpolation and Boltzmann transport, 4 runs (13 atoms): from 4 s (6 bands, 114 irreducible k-points) to 27 s (7 bands, 1,958 irreducible k-points) on 4 vCPUs (AMD EPYC), summing to 47 s.", "BoltzTraP2, band interpolation and Boltzmann transport (13 atoms, 7 bands, 5,392 irreducible k-points): 94 s on 32 vCPUs (AMD EPYC).", "Together these used 1.9 vCPU-hours."]}}